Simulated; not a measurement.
{"formula": "Cs3In5Ga4", "space_group": "I-4m2", "property": "spin–orbit splittings at the band edges", "method": {"name": "r²SCAN with spin–orbit coupling", "program": "dft", "known_error": "In our tests on 11 semiconductors with no atom heavier than tellurium, r²SCAN's split-off energies were typically 5% under the measured ones (in Carrier and Wei, arXiv:cond-mat/0403409), while its gaps are usually too narrow, and its spin splittings have had only one test against measurement (Sakano et al., arXiv:1205.3005)."}, "notes": ["The bands, and so the gap, were made self-consistent with spin–orbit coupling, with no atom moved.", "Coordinates of k are in the reciprocal axes of the conventional cell."], "caution": "The crystal's structure or ground state is in some doubt; see the notes after the results.", "structure": {"cell": {"a": 6.844, "c": 16.014}, "sites": [["Cs", "2a", 0, 0, 0], ["Cs", "4f", 0, 0.5, 0.1256], ["In", "2b", 0, 0, 0.5], ["In", "8i", 0.209, 0, 0.223], ["Ga", "8i", 0.3198, 0, 0.3946]], "relaxed_in": "r²SCAN", "starting_structure": "a calculated one from the Open Quantum Materials Database"}, "values": {"r²SCAN_gap_without_the_coupling_eV": 0.31, "r²SCAN_gap_with_the_coupling_eV": 0.3, "valence_top_at": "near k = (0.42, 0.42, 0)", "conduction_bottom_at": "near k = (0.41, 0.41, 1)", "valence_spin_splitting_meV": 22, "conduction_spin_splitting_meV": 11}, "ground_state": {"method": "r²SCAN", "program": "dft", "energy_above_hull_meV_per_atom": 0, "magnetic_order": "none"}, "notes_on_the_results": {"notes": ["Without the coupling, neither edge is a threefold level that lies clear of the other bands, so no split-off energy is given.", "Spins at the valence edge: the band's two branches lie 22 meV apart. The edge lies 0.108 Å⁻¹ from the zone-boundary point k = (0.5, 0.5, 0), where time reversal makes them meet, and 145 meV higher than the band there. That is more than the splitting, so the edge has been moved by something else, and no linear coefficient describes it. Close to that point the band's branches part by 2αk, with α of 0.69 eV Å along [0 0 1], 0.34 along [1 1 0], and next to nothing at right angles to both, which doesn't count as the edge's.", "Spins at the conduction edge: the band's two branches lie 11 meV apart. The edge lies 0.122 Å⁻¹ from the zone-boundary point k = (0.5, 0.5, 0), where time reversal makes them meet, and 121 meV lower than the band there. That is more than the splitting, so the edge has been moved by something else, and no linear coefficient describes it. Close to that point the band's branches part by 2αk, with α of 0.13 eV Å along [1 1 0], 0.06 along [1 −1 0], and next to nothing at right angles to both, which doesn't count as the edge's.", "The remaining notes are on the crystal's structure and ground state.", "In r²SCAN, a gap as narrow as this crystal's is often half the real one, or less."]}, "run_times": {"this_property": ["r²SCAN+SOC single point with band energies (12 atoms, 36 k-points, with a search for the band edges over many further k-points): 57 s on 16 vCPUs (Intel Xeon)."]}}